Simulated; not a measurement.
{"formula": "CaAl2Si3O10·3H2O", "space_group": "Cc", "property": "refractive index and optical absorption", "method": {"name": "r²SCAN by independent particles, moved to HSE06's gap, without excitons, local fields, phonons or spin–orbit coupling", "program": "dft", "known_error": "In our tests on 54 crystals with direct gaps over 1.2 eV, it missed the refractive index measured below the gap by 3% on average, while Abbe numbers were about a quarter too high, and absorption near the edge was often only half the measured."}, "notes": ["The onsets share the error of HSE06's gap. In our tests on 19 crystals other than halides to which it gave over 6 eV, HSE06 missed the measured gap, mostly an edge of absorption, by 0.65 eV on average, and was usually too narrow.", "The remaining notes are on the crystal's structure and ground state.", "The gap in r²SCAN is typically 20 to 30% too narrow, by our tests."], "values": {"refractive_index_at_long_wavelengths": 1.5, "electronic_permittivity": 2.26, "refractive_index_at_589_nm": 1.51, "refractive_index_at_589_nm_by_polarisation": {"at 14° from a": 1.5, "at 33° from c": 1.52, "along b": 1.52}, "birefringence_at_long_wavelengths": 0.015, "birefringence_at_589_nm": 0.016, "abbe_number": 80, "onset_of_direct_absorption_at_1_per_μm_eV": 7.55, "onset_above_band_gap_eV": 0.62, "onset_of_direct_absorption_at_10_per_μm_eV": 8.53, "direct_absorption_at_589_nm_per_μm": 0, "efficiency_of_an_ideal_solar_cell_0.5_μm_thick_by_direct_absorption_percent": 0.0}, "measured": ["Measured: refractive index 1.519 (scolecite, single crystal, at 589 nm).", "Measured: refractive index 1.52 (scolecite, at 589 nm).", "Measured: refractive index 1.52 (scolecite, at 589 nm, single value).", "Measured: size of the birefringence 0.007 (scolecite, approximate).", "Measured: size of the birefringence 0.007 (scolecite, at 589 nm).", "Measured: size of the birefringence 0.007 (scolecite, mean value)."], "structure": {"cell": {"a": 6.512, "b": 18.956, "c": 9.771, "beta": 109.06}, "sites": [["Ca", "4a", -0.0048, 0.1073, -0.0096], ["Al", "4a", 0.1829, 0.0327, 0.3736], ["Al", "4a", 0.269, 0.2121, 0.537], ["H", "4a", 0.0694, 0.4685, 0.3849], ["H", "4a", 0.0214, 0.3943, 0.3104], ["H", "4a", 0.3349, 0.3075, 0.2107], ["H", "4a", 0.3644, 0.2012, 0.982], ["H", "4a", 0.434, 0.2551, 0.3432], ["H", "4a", 0.4523, 0.1597, 0.127], ["Si", "4a", 0.0756, 0.0824, 0.6392], ["Si", "4a", 0.1035, 0.3798, 0.9363], ["Si", "4a", 0.3952, 0.3329, 0.7687], ["O", "4a", 0.0172, 0.2186, 0.4003], ["O", "4a", 0.0398, 0.0988, 0.255], ["O", "4a", 0.1085, 0.0503, 0.798], ["O", "4a", 0.1061, 0.021, 0.5296], ["O", "4a", 0.135, 0.4228, 0.3764], ["O", "4a", 0.1698, 0.3622, 0.7913], ["O", "4a", 0.2488, 0.145, 0.654], ["O", "4a", 0.3258, 0.3888, 0.0724], ["O", "4a", 0.333, 0.2959, 0.6121], ["O", "4a", 0.3195, 0.1729, 0.0501], ["O", "4a", 0.4064, 0.3045, 0.3138], ["O", "4a", 0.4596, 0.049, 0.4093], ["O", "4a", 0.4713, 0.1867, 0.4653]], "relaxed_in": "r²SCAN", "starting_structure": "a calculated one from the Materials Project"}, "ground_state": {"method": "r²SCAN", "program": "dft", "energy_above_hull_meV_per_atom": 8, "magnetic_order": "none"}, "notes_on_the_results": {"notes": ["Every transition is moved up by 1.15 eV, which makes the least direct gap 6.93 eV, as in HSE06. That is also its band gap.", "The transition across r²SCAN's least direct gap, at Γ, is forbidden or nearly so: its Kane energy 2|p|²/m is under 0.01 eV. The first transition at that point whose mean Kane energy is 1 eV or more lies 1.32 eV higher.", "Direct absorption that is under 1 per μm, but can still matter in a thick piece, begins at the least direct gap of 6.93 eV.", "Some polarisation reaches 1 per μm at 7.46 eV, and at 7.82 eV all of them do, a spread of 0.37 eV. The first polarisation lies at 17° from c and the last at 53° from a, 73° apart.", "Up to 14 eV, the mean ε₂, smoothed by 0.1 eV, has a peak of 2.4 at 12.1 eV."]}, "run_times": {"this_property": ["HSE06 single point with band energies (50 atoms, 10 k-points, bands at 5 k-points): 59 s on 16 vCPUs (AMD EPYC).", "r²SCAN single point with independent-particle optics (50 atoms, 36 k-points, 261 bands, k·p interpolation between the k-points): 73 s on 16 vCPUs (AMD EPYC).", "r²SCAN single point with independent-particle optics (50 atoms, 36 k-points, 1 k-point for the optics, 103 empty bands): 24 s on 16 vCPUs (AMD EPYC).", "Together these used 42 vCPU-minutes."]}}